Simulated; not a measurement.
{"series": "The ions of La(OH)₃₋ₙ(OEt)ₙ, in the gas", "what_changes": "the number of OH ligands that OEt replaces, n", "about": "These values are gathered from the members' own records, and the series may have further members that aren't given here. A pair of members is compared in the methods that have both. The methods disagree on it if two put it in opposite orders, each by more than any stated margin, and it's otherwise too close to tell if one is within that margin. Signs are counted likewise. A percentage is null where the mean size is within the margin. Agreement between methods doesn't show that they're right.", "quantities": [{"quantity": "the vertical ionisation energy, in eV", "methods_and_checks": ["Single points in PySCF, in a triple-zeta basis with diffuse functions (quadruple zeta for CCSD(T)), on ωB97X-D3(BJ) structures, with a shared spin–orbit shift and, unless the value is vertical, zero-point energy. A member may never have been made. The check that follows covers only the members that are marked as within it. On 24 measured vertical ionisation energies of transition metals' compounds (d⁰ and d¹⁰ halides and oxides, metallocenes and two carbonyls), ωB97M-V is off by a mean of 0.22 eV (2.3%), which passes the limit of 5% that was set beforehand, as do its trends."], "members": [{"member": "La(OH)3", "ωB97M-V": 10.34, "PBE0-D3(BJ)": 9.66, "r²SCAN-D4": 9.24, "B2GP-PLYP-D3(BJ)": 10.1, "CCSD(T)": 10.41}, {"member": "La(OH)(OEt)2", "ωB97M-V": 9.12, "PBE0-D3(BJ)": 8.62, "r²SCAN-D4": 8.23, "B2GP-PLYP-D3(BJ)": 9.22, "CCSD(T)": 9.28}, {"member": "La(OEt)3", "ωB97M-V": 9.03, "PBE0-D3(BJ)": 8.42, "r²SCAN-D4": 7.95, "B2GP-PLYP-D3(BJ)": 9.11}], "agreement": {"margin": 0.05, "all methods": {"on_each_member's_sign": {"agree": 3, "disagree": 0}, "on_each_pair's_order": {"agree": 3, "disagree": 0}}, "PBE0-D3(BJ) against ωB97M-V": {"on_each_member's_sign": {"agree": 3, "disagree": 0}, "on_each_pair's_order": {"agree": 3, "disagree": 0}, "mean_difference": -0.597, "mean_absolute_difference_as_percent_of_the_mean_size": 6.3, "mean_absolute_difference_in_changes_between_members_as_percent_of_their_mean_size": 13.7}, "r²SCAN-D4 against ωB97M-V": {"on_each_member's_sign": {"agree": 3, "disagree": 0}, "on_each_pair's_order": {"agree": 3, "disagree": 0}, "mean_difference": -1.02, "mean_absolute_difference_as_percent_of_the_mean_size": 10.8, "mean_absolute_difference_in_changes_between_members_as_percent_of_their_mean_size": 16.0}, "B2GP-PLYP-D3(BJ) against ωB97M-V": {"on_each_member's_sign": {"agree": 3, "disagree": 0}, "on_each_pair's_order": {"agree": 3, "disagree": 0}, "mean_difference": -0.02, "mean_absolute_difference_as_percent_of_the_mean_size": 1.5, "mean_absolute_difference_in_changes_between_members_as_percent_of_their_mean_size": 26.0}, "CCSD(T) against ωB97M-V": {"on_each_member's_sign": {"agree": 2, "disagree": 0}, "on_each_pair's_order": {"agree": 1, "disagree": 0}, "mean_difference": 0.115, "mean_absolute_difference_as_percent_of_the_mean_size": 1.2, "mean_absolute_difference_in_changes_between_members_as_percent_of_their_mean_size": 7.4}}}, {"quantity": "the adiabatic ionisation energy, in eV", "methods_and_checks": ["Single points in PySCF, in a triple-zeta basis with diffuse functions (quadruple zeta for CCSD(T)), on ωB97X-D3(BJ) structures, with a shared spin–orbit shift and, unless the value is vertical, zero-point energy. A member may never have been made. Each ion has the lowest form that any start reached. Other isomers weren't searched for, and may lie lower. The check that follows covers only the members that are marked as within it. On 23 measured adiabatic ionisation energies of transition metals' compounds (small oxides, carbonyls, Cp compounds and three monofluorides), ωB97M-V is off by a mean of 0.22 eV (2.9%), which passes the limit of 5% that was set beforehand, as do its trends."], "members": [{"member": "La(OH)3", "ωB97M-V": 9.18, "PBE0-D3(BJ)": 8.95, "r²SCAN-D4": 8.77, "B2GP-PLYP-D3(BJ)": 9.25, "CCSD(T)": 9.34}, {"member": "La(OH)(OEt)2", "ωB97M-V": 8.18, "PBE0-D3(BJ)": 8.03, "r²SCAN-D4": 7.92, "B2GP-PLYP-D3(BJ)": 8.27, "CCSD(T)": 8.34}, {"member": "La(OEt)3", "ωB97M-V": 8.07, "PBE0-D3(BJ)": 7.92, "r²SCAN-D4": 7.79, "B2GP-PLYP-D3(BJ)": 8.15}], "agreement": {"margin": 0.05, "all methods": {"on_each_member's_sign": {"agree": 3, "disagree": 0}, "on_each_pair's_order": {"agree": 3, "disagree": 0}}, "PBE0-D3(BJ) against ωB97M-V": {"on_each_member's_sign": {"agree": 3, "disagree": 0}, "on_each_pair's_order": {"agree": 3, "disagree": 0}, "mean_difference": -0.177, "mean_absolute_difference_as_percent_of_the_mean_size": 2.1, "mean_absolute_difference_in_changes_between_members_as_percent_of_their_mean_size": 7.2}, "r²SCAN-D4 against ωB97M-V": {"on_each_member's_sign": {"agree": 3, "disagree": 0}, "on_each_pair's_order": {"agree": 3, "disagree": 0}, "mean_difference": -0.317, "mean_absolute_difference_as_percent_of_the_mean_size": 3.7, "mean_absolute_difference_in_changes_between_members_as_percent_of_their_mean_size": 13.5}, "B2GP-PLYP-D3(BJ) against ωB97M-V": {"on_each_member's_sign": {"agree": 3, "disagree": 0}, "on_each_pair's_order": {"agree": 3, "disagree": 0}, "mean_difference": 0.08, "mean_absolute_difference_as_percent_of_the_mean_size": 0.9, "mean_absolute_difference_in_changes_between_members_as_percent_of_their_mean_size": 1.8}, "CCSD(T) against ωB97M-V": {"on_each_member's_sign": {"agree": 2, "disagree": 0}, "on_each_pair's_order": {"agree": 1, "disagree": 0}, "mean_difference": 0.16, "mean_absolute_difference_as_percent_of_the_mean_size": 1.8, "mean_absolute_difference_in_changes_between_members_as_percent_of_their_mean_size": 0.0}}}, {"quantity": "the adiabatic electron affinity, in eV", "methods_and_checks": ["Single points in PySCF, in a triple-zeta basis with diffuse functions (quadruple zeta for CCSD(T)), on ωB97X-D3(BJ) structures, with a shared spin–orbit shift and, unless the value is vertical, zero-point energy. A member may never have been made. Each ion has the lowest form that any start reached. Other isomers weren't searched for, and may lie lower. The check that follows covers only the members that are marked as within it. On 36 measured adiabatic electron affinities of transition metals' compounds (mostly oxides and carbonyls, with only two halides), ωB97M-V is off by a mean of 0.20 eV (9.8%), which passes the limit of 12% that was set beforehand, as do its trends."], "members": [{"member": "La(OH)3", "ωB97M-V": 0.17, "PBE0-D3(BJ)": 0.33, "r²SCAN-D4": 0.33, "B2GP-PLYP-D3(BJ)": 0.3, "CCSD(T)": 0.34}, {"member": "La(OH)(OEt)2", "ωB97M-V": 0.3, "PBE0-D3(BJ)": 0.45, "r²SCAN-D4": 0.46, "B2GP-PLYP-D3(BJ)": 0.41, "CCSD(T)": 0.45}, {"member": "La(OEt)3", "ωB97M-V": 0.35, "PBE0-D3(BJ)": 0.51, "r²SCAN-D4": 0.51, "B2GP-PLYP-D3(BJ)": 0.46}], "agreement": {"margin": 0.05, "all methods": {"on_each_member's_sign": {"agree": 3, "disagree": 0}, "on_each_pair's_order": {"agree": 2, "disagree": 0, "too_close_to_tell": 1}}, "PBE0-D3(BJ) against ωB97M-V": {"on_each_member's_sign": {"agree": 3, "disagree": 0}, "on_each_pair's_order": {"agree": 2, "disagree": 0, "too_close_to_tell": 1}, "mean_difference": 0.157, "mean_absolute_difference_as_percent_of_the_mean_size": 57.3, "mean_absolute_difference_in_changes_between_members_as_percent_of_their_mean_size": 5.6}, "r²SCAN-D4 against ωB97M-V": {"on_each_member's_sign": {"agree": 3, "disagree": 0}, "on_each_pair's_order": {"agree": 2, "disagree": 0, "too_close_to_tell": 1}, "mean_difference": 0.16, "mean_absolute_difference_as_percent_of_the_mean_size": 58.5, "mean_absolute_difference_in_changes_between_members_as_percent_of_their_mean_size": 0.0}, "B2GP-PLYP-D3(BJ) against ωB97M-V": {"on_each_member's_sign": {"agree": 3, "disagree": 0}, "on_each_pair's_order": {"agree": 2, "disagree": 0, "too_close_to_tell": 1}, "mean_difference": 0.117, "mean_absolute_difference_as_percent_of_the_mean_size": 42.7, "mean_absolute_difference_in_changes_between_members_as_percent_of_their_mean_size": 11.1}, "CCSD(T) against ωB97M-V": {"on_each_member's_sign": {"agree": 2, "disagree": 0}, "on_each_pair's_order": {"agree": 1, "disagree": 0}, "mean_difference": 0.16, "mean_absolute_difference_as_percent_of_the_mean_size": 68.1, "mean_absolute_difference_in_changes_between_members_as_percent_of_their_mean_size": 15.4}}}, {"quantity": "the peak of the total cross section for ionisation by electrons, in Å²", "methods_and_checks": ["The binary-encounter-Bethe (BEB) model, on PySCF's Hartree–Fock orbitals with its threshold moved to DFT's ionisation energy, or on G₀W₀'s levels from ωB97X-D3(BJ). Both have core potentials beyond Ne. On 1 measured peak cross section of a transition metal's compound, BEB on Hartree–Fock's levels is off by 0.30 Å² (2.0%), but that is too few to judge."], "members": [{"member": "La(OH)3", "BEB on Hartree–Fock's levels": 10.6, "BEB on G₀W₀'s levels": 12.4}, {"member": "La(OH)(OEt)2", "BEB on Hartree–Fock's levels": 21.7, "BEB on G₀W₀'s levels": 24.3}, {"member": "La(OEt)3", "BEB on Hartree–Fock's levels": 26.5, "BEB on G₀W₀'s levels": 30.3}], "agreement": {"BEB on G₀W₀'s levels against BEB on Hartree–Fock's levels": {"on_each_member's_sign": {"agree": 3, "disagree": 0}, "on_each_pair's_order": {"agree": 3, "disagree": 0}, "mean_difference": 2.73, "mean_absolute_difference_as_percent_of_the_mean_size": 13.9, "mean_absolute_difference_in_changes_between_members_as_percent_of_their_mean_size": 12.6}}}, {"quantity": "the mean static electronic polarisability, in Å³", "methods_and_checks": ["ωB97M-V without its VV10 term, in PySCF, with all electrons in x2c-TZVPPall and diffuse functions. The polarisability is the electronic part alone, from the dipole in small static fields. The check that follows covers only the members that are marked as within it. On 16 measured polarisabilities (of hydrides, halides, three metallocenes and OsO4), ωB97M-V is off by a mean of 0.31 Å³ (3.6%), which passes the limit of 6% that was set beforehand, as do its trends."], "members": [{"member": "La(OH)3", "ωB97M-V": 8.17}, {"member": "La(OH)(OEt)2", "ωB97M-V": 16.1}, {"member": "La(OEt)3", "ωB97M-V": 20.1}]}]}